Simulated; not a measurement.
{"formula": "SrFeTeO6", "space_group": "C2", "property": "surface energy and band edges", "of": {"face": "(0 2 1)", "terminations": ["2 O, with Te at 0.52 Å beneath it as cut", "O, with O at 0.12 Å and Fe at 0.55 Å beneath it as cut"]}, "method": {"name": "r²SCAN on a slab", "program": "dft"}, "notes": ["The cut breaks 5.5 Sr–O (2.52 to 2.54 Å), 2.7 Fe–O (1.86 Å) and 2.7 Te–O (1.95 Å) bonds per nm², for the two new faces together.", "The slab's two sides differ, so its energy and stress are their means, and any pair of numbers is in the order of the terminations.", "The slab is bare and stoichiometric. A learned potential (PET-OMat) chose its cut.", "The values leave out spin–orbit coupling.", "The remaining notes are on the crystal's structure and ground state.", "r²SCAN can choose the wrong magnetic order, or give one to a crystal that really has none."], "caution": "Some of these results are doubtful; see the notes after them.", "values": {"mean_surface_energy_J_per_m2": null, "ionisation_energy_eV": null, "electron_affinity_eV": null}, "structure": {"cell": {"a": 5.256, "b": 8.669, "c": 5.403, "beta": 91.94}, "sites": [["Sr", "2a", 0, 0, 0], ["Fe", "2b", 0, 0.6732, 0.5], ["Te", "2b", 0, 0.3341, 0.5], ["O", "4c", 0.1165, 0.5109, 0.6976], ["O", "4c", 0.1808, 0.1992, 0.7161], ["O", "4c", 0.1906, 0.8176, 0.6874]], "relaxed_in": "r²SCAN", "starting_structure": "a calculated one from the Open Quantum Materials Database", "slab": {"atoms": 108, "thickness_A": 20.3, "surface_cell": {"a": 7.47, "b": 10.36, "gamma": 109.9}}}, "ground_state": {"method": "r²SCAN", "program": "dft", "energy_above_hull_meV_per_atom": 0, "magnetic_order": "antiferromagnetic"}, "notes_on_the_results": {"notes": ["As cut, the slab has an electric field inside, from a polar cut or from charge that passes between its sides, and it wasn't relaxed. Another termination of this face needn't have one. Such a field tilts a slab's levels, and makes its energy depend on its thickness. So its figures are unreliable, and none is given as a value.", "In r²SCAN+U (U = 2.5 eV on Fe) the crystal has a gap of 0.49 eV. Here it's relaxed and cut without the U, which our slabs keep only for closed shells, or for magnets with a clear gap. The slab's d or f electrons may still have settled in other orbitals than the crystal's, which isn't checked directly.", "The remaining notes are on the crystal's structure and ground state.", "Without a U, the gap in r²SCAN of a compound with moments on an open d shell can be several times too narrow."], "on_the_method": {"known_error": "None applies, since it gives no value."}}, "run_times": {"this_property": ["The learned potential PET-OMat, first guess at the structure, which DFT may not use (18 atoms): 10 s on 4 vCPUs (AMD EPYC).", "The learned potential PET-OMat, screening and relaxations of candidate slabs, 6 runs: from 86 s (at most 96 atoms, 1 face) to 9.0 min (at most 96 atoms, 13 faces) on 16 vCPUs (AMD EPYC), summing to 23 min.", "r²SCAN single point, 36 runs (spin-polarised): from 23 s (18 atoms, 144 k-points) to 45 min (108 atoms, 48 k-points, cell with vacuum) on 16 vCPUs, summing to 3.6 h.", "r²SCAN single point, 2 runs (18 atoms, 120 k-points, spin-polarised): 55 to 73 s each on 4 vCPUs (Intel Xeon 6975P-C).", "r²SCAN single point, 2 runs (spin-polarised): 3 s (18 atoms, 120 k-points) and 6 s (72 atoms, 12 k-points, cell with vacuum) on one H100 GPU.", "r²SCAN relaxation in a fixed cell, 9 runs (spin-polarised, cell with vacuum): from 82 s (72 atoms, 9 k-points, 5 steps) to 6.8 min (54 atoms, 56 k-points, 8 steps) on 16 vCPUs (AMD EPYC), summing to 41 min.", "r²SCAN single point with band energies, 4 runs (spin-polarised): from 19 s (18 atoms, 72 k-points, bands at 1 k-point) to 6.4 min (108 atoms, 12 k-points, bands at 17 k-points, cell with vacuum) on 16 vCPUs, summing to 18 min.", "r²SCAN single point with band energies (18 atoms, 32 k-points, bands at 1 k-point, spin-polarised): 23 s on 4 vCPUs (Intel Xeon).", "HSE06 single point with band energies (18 atoms, 32 k-points, bands at 3 k-points, spin-polarised): 63 s on 16 vCPUs (Intel Xeon).", "HSE06 single point, 3 runs (72 atoms, spin-polarised, cell with vacuum): from 4.1 min (4 k-points) to 16 min (6 k-points) on 16 vCPUs, summing to 27 min.", "HSE06 single point (36 atoms, 16 k-points, spin-polarised, cell with vacuum): 2.4 h on 16 vCPUs (AMD EPYC).", "Together these used 126 vCPU-hours and 9 s of an H100.", "These runs were for 9 cuts of its faces together."]}}